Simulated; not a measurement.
{"formula": "Ti5Pt6Zn", "space_group": "Immm", "property": "magnetic ground state among collinear orders", "method": {"name": "r²SCAN", "program": "dft", "known_error": "On metals with no moment on V to Ni or in an f shell in our tests, it told rightly whether a magnet has a net moment or is an antiferromagnet in 4 of 7, gave moments to 7 of 18 that have no magnetic order, and made weak magnets' moments several times too large. Its competing phases and elements may have used any of our builds. Put on one zero, their energies agreed within 0.13 meV per atom in nine of ten, but about one magnetic run in fifty ended in another state."}, "notes": ["The moments are spins alone, and a site's is that within a sphere whose radius is about 0.4 of its atom's shortest bond.", "A label such as Ti1 counts that element's sites, in the structure's order.", "The values with spin–orbit coupling rest on a further run, with no atom moved and the spins started along c. All the others leave it out.", "r²SCAN can give a metal moments that are too large, or that the real one lacks, and can choose the wrong order."], "caution": "Some of these results are doubtful; see the notes after them.", "values": {"magnetic_order": "antiferromagnetic", "kind_of_order_is_decided_in_this_method": false, "net_moment_μB_per_formula_unit": 0.0, "site_moments_μB": {"Ti1": [0.55, -0.55], "Ti2": [0.41, -0.41], "Ti3": [0.74, -0.74]}, "with_spin_orbit": {"sizes_of_spin_moments_μB": {"Ti": {"from": 0.41, "to": 0.74}}}, "without_it_on_the_same_k_points": {"sizes_of_spin_moments_μB": {"Ti": {"from": 0.41, "to": 0.75}}}, "list_of_orders": [{"order": "the ground state's order (spins opposed in all of the Ti2–Ti3 pairs at 3.81 Å, none of the Ti3–Ti3 pairs at 3.91 Å and none at 3.98 Å)", "energy_meV_per_magnetic_atom": -3.8}, {"order": "spins opposed in half of the Ti2–Ti3 pairs at 3.81 Å, none of the Ti3–Ti3 pairs at 3.91 Å and none at 3.98 Å", "energy_meV_per_magnetic_atom": -0.4}, {"order": "parallel spins", "energy_meV_per_magnetic_atom": 0}]}, "structure": {"cell": {"a": 3.986, "b": 7.62, "c": 11.992}, "sites": [["Ti", "2a", 0, 0, 0], ["Ti", "4i", 0, 0, 0.3305], ["Ti", "4j", 0.5, 0, 0.1635], ["Pt", "4h", 0, 0.2447, 0.5], ["Pt", "8l", 0, 0.2512, 0.1675], ["Zn", "2d", 0.5, 0, 0.5]], "relaxed_in": "r²SCAN", "starting_structure": "a calculated one from the Alexandria database"}, "ground_state": {"method": "r²SCAN", "program": "dft", "energy_above_hull_meV_per_atom": 37}, "notes_on_the_results": {"notes": ["By their coarse meshes of k-points, the list's energies can be several meV off.", "The magnetic order is undecided, since the lowest states are too close to rank with confidence. One of them has a net moment of 3.6 μB per formula unit, and the values are for another. Spins are parallel out to 2.83 Å, and opposed in all of the Ti2–Ti3 pairs at 3.81 Å and in none of the Ti3–Ti3 pairs at 3.92 Å. The spins form alternating (010) layers, 3.8 Å apart.", "This is the lowest state found from 27 collinear starts. The list's distances and energies, per Ti, are from rougher runs with fewer k-points, on the structure relaxed from parallel spins. With the two compared states relaxed and with the full k-points, this state lies 3.9 meV per Ti below parallel spins. The list leaves out further states, from +3.7 up."]}}